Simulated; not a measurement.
{"material": "amorphous SiO₂/largely crystalline HfO₂ with an oxide layer of 75% Sc and 25% V", "family": "dipole layers between amorphous silica and largely crystalline hafnia", "design": {"dopant": "V", "codopant": "Sc", "share": 75}, "added_cations_1e14_per_cm2": {"Sc": 5.44, "V": 1.81}, "method": "Learned potentials made this structure. NEP89 quenched the two films, and PET-MAD relaxed them, and then, with every mass set to 25 u, melted the middle of the stack at 5000 K, held it at 3200 K for 4.5 ps, cooled it to 1400 K in 9 ps and then to 100 K, and relaxed it. r²SCAN at 500 eV (PAW, Γ point, dipole correction) then relaxed it for up to 12 steps, towards 0.12 eV/Å. Atoms tagged 0 stayed where the potentials put them, and those tagged 2 moved as one body. The undoped stacks' and crystalline oxides' values were calculated beforehand in the DFT code, with the same PAW files. A threshold shift is the vacuum step of a blank, which is the same stack with a layer of HfO₂, less this stack's.", "check_against_measurements": "This method missed its check: for six elements, differences between mean shifts were 0.32 V off, where 0.25 was allowed and predicting no change gives 0.44. That supports a large change's direction, and not its size. The other quantities are unchecked. Measured with Sc alone, in other stacks: −0.05 V for a whole film of its oxide, with fixed charge taken out (Adachi et al., ECS Transactions 11(4), 157, 2007). No measured shift was compared for V.", "limits": "There is no silicon channel, gate metal or fixed charge, and the layer was put at the interface by hand. The potentials have no explicit long-range electrostatics. PET-MAD's energies favour large dipoles more than r²SCAN's do, so it probably exaggerates differences between layers. The slab's free faces can set its gap. The melt's height is fixed by an assumed volume for each oxide, which the added thickness mostly repeats.", "note": "This is one small glass. Its step scatters from glass to glass by 0.6 to 1.2 V, depending on the layer, so only the mean of many is a prediction. A state's shares are as the DFT code divides it among the atoms, and another division would give other shares.", "zero_of_the_shifts": "The blank only adds HfO₂ to HfO₂, which should shift nothing, yet its vacuum step lies 0.26 ± 0.05 V from that of the stack with no layer, for an unknown cause. So the zero of these shifts is unsure by about that much, and those from the blank were mostly more negative than the measured ones. This layer's mean shift is negative from the blank and positive from the stack with no layer, so the calculation doesn't show which way it moves a threshold.", "threshold_shift_of_all_cells_V": {"mean": -0.195, "standard_error": 0.083, "cells": 126, "mean_from_the_stack_with_no_layer": 0.074}, "r2SCAN": {"vacuum_step_hafnia_less_silica_eV": -0.936, "slab_gap_eV": 2.389, "highest_filled_state_shares": {"O": 0.95, "Si": 0.0, "Hf": 0.04, "Sc": 0.0, "V": 0.0}, "lowest_empty_state_shares": {"O": 0.27, "Si": 0.01, "Hf": 0.01, "Sc": 0.05, "V": 0.67}, "threshold_shift_V": -0.429, "largest_force_left_eV_per_angstrom": 0.103, "dopants": {"Sc": {"effective_coordination_number": 5.13, "oxygen_bond_angstrom": 2.083, "share_of_its_oxygens_on_Si": 0.33, "share_of_its_oxygens_on_Hf": 0.56}, "V": {"effective_coordination_number": 3.73, "oxygen_bond_angstrom": 1.731, "share_of_its_oxygens_on_Si": 0.12, "share_of_its_oxygens_on_Hf": 0.38}}, "Si_O_Si_bridges": 43, "oxygens_on_one_Si": 10, "O_O_bonds": 0}, "structure_from_the_learned_potentials": {"cell_angstrom": [10.5, 10.5, 29.0], "elements": "O O O O O Si Si O Si Si Si Si O O O O O O Si O O O Si O Si Si O Si Si O O O O O O Si O O O O Si O O O O Si Si Si O O O Si Si Si O O O O O O O Si O O O Si O O Si Si O O Hf O O O Hf Hf O O O O Hf O O Hf O O Hf O Hf O O O Hf O O O O O Hf Hf O O O O O O O Hf O O O O O O O Hf Hf Hf Hf O O O O O Hf O O Hf Hf O O Hf Hf O O Hf Hf O Hf Hf O O O O O O O Sc O O O Sc O Sc Sc O O V V Sc Sc O O O", "tags": "0001110111010010110000111011001110100011000101001010110000100111100011111221121121211121112222111222211222222112111211222111222222121121121112211111111111111111111111", "positions_angstrom": [[0.65, 7.372, 8.661], [7.923, 1.244, 8.89], [8.606, 9.774, 5.877], [2.072, 4.486, 14.183], [0.755, 9.342, 10.456], [7.637, 7.231, 9.938], [7.054, 9.508, 6.32], [6.486, 8.315, 10.182], [8.099, 2.891, 9.287], [6.863, 6.079, 13.944], [3.577, 5.791, 7.252], [5.958, 9.616, 10.944], [9.646, 9.429, 8.185], [1.666, 3.479, 5.325], [9.08, 7.896, 10.215], [0.365, 2.667, 7.423], [0.326, 3.68, 12.294], [2.397, 5.075, 11.394], [6.63, 6.561, 7.055], [2.725, 1.775, 6.946], [2.504, 6.864, 6.653], [7.392, 6.573, 8.5], [3.755, 8.207, 15.699], [2.817, 0.68, 11.112], [6.414, 4.83, 11.185], [6.426, 0.661, 8.627], [5.529, 0.282, 9.907], [9.868, 2.568, 11.571], [10.016, 9.482, 6.616], [9.395, 3.806, 5.552], [9.479, 3.114, 10.082], [7.499, 6.006, 10.965], [7.16, 10.172, 11.904], [0.58, 0.2, 6.434], [5.172, 1.837, 12.047], [1.262, 1.297, 7.436], [8.175, 3.65, 7.865], [7.003, 2.709, 5.626], [6.917, 3.53, 10.287], [4.933, 5.233, 10.592], [0.353, 3.848, 6.276], [1.536, 0.612, 8.865], [5.041, 6.431, 7.344], [3.034, 9.661, 15.802], [3.737, 4.37, 6.506], [5.105, 8.622, 13.338], [5.783, 1.675, 5.935], [3.136, 2.977, 5.941], [8.521, 2.285, 12.391], [4.432, 2.27, 5.208], [3.023, 6.967, 16.395], [7.929, 3.869, 6.279], [3.428, 4.741, 10.139], [1.353, 0.364, 10.453], [6.676, 9.743, 7.892], [6.801, 7.912, 6.15], [5.627, 1.62, 7.57], [6.175, 0.134, 5.493], [6.38, 7.544, 13.215], [0.434, 5.36, 6.893], [0.163, 8.031, 6.2], [10.313, 8.545, 9.393], [0.287, 1.254, 11.277], [6.391, 4.866, 12.873], [1.371, 8.938, 18.111], [0.928, 6.899, 7.106], [2.892, 5.455, 8.683], [7.207, 5.324, 6.168], [3.706, 2.017, 11.444], [1.837, 4.126, 12.607], [3.511, 3.089, 10.184], [1.612, 1.079, 18.054], [10.149, 2.357, 18.387], [1.418, 0.108, 21.779], [10.162, 8.213, 23.789], [5.108, 6.492, 18.159], [6.707, 7.228, 17.095], [3.166, 1.525, 22.263], [4.505, 0.91, 17.936], [10.019, 9.241, 19.776], [6.667, 0.155, 23.734], [5.039, 3.479, 18.17], [10.164, 6.773, 22.266], [7.883, 8.337, 15.486], [8.433, 3.469, 18.002], [8.38, 5.121, 19.611], [4.914, 7.888, 21.975], [3.238, 9.193, 19.713], [1.423, 10.34, 19.69], [6.76, 3.894, 19.86], [4.915, 9.361, 23.364], [8.426, 5.359, 21.78], [3.165, 0.155, 23.735], [8.412, 7.885, 21.978], [3.165, 2.597, 18.333], [3.122, 1.313, 20.129], [6.74, 1.05, 16.596], [6.661, 8.214, 23.792], [4.914, 2.639, 21.972], [6.666, 5.404, 23.735], [4.915, 4.11, 23.363], [1.312, 5.04, 19.677], [9.886, 8.38, 13.636], [10.168, 5.404, 23.739], [3.165, 5.406, 23.737], [3.166, 8.215, 23.79], [8.426, 0.108, 21.78], [1.417, 5.358, 21.78], [10.167, 0.153, 23.737], [10.078, 7.809, 18.34], [3.102, 3.593, 16.308], [8.415, 2.636, 21.977], [3.113, 6.463, 20.113], [6.74, 6.356, 20.199], [10.063, 1.06, 16.554], [1.414, 7.886, 21.979], [8.437, 6.355, 17.904], [4.792, 10.422, 19.716], [3.163, 6.776, 22.264], [6.662, 6.775, 22.266], [1.415, 9.36, 23.365], [10.187, 8.77, 16.265], [10.105, 3.958, 19.858], [1.257, 3.683, 17.947], [4.92, 0.112, 21.779], [10.167, 2.964, 23.787], [8.415, 9.359, 23.365], [6.663, 2.965, 23.788], [1.418, 2.636, 21.975], [1.417, 4.11, 23.364], [8.063, 10.008, 19.754], [3.167, 2.964, 23.789], [6.287, 9.154, 19.625], [5.079, 5.112, 19.651], [6.664, 1.526, 22.264], [10.113, 6.544, 20.06], [10.455, 1.336, 20.095], [8.418, 4.11, 23.364], [8.447, 10.412, 16.429], [6.551, 1.214, 20.074], [6.763, 2.392, 18.379], [10.166, 1.523, 22.263], [4.916, 5.361, 21.778], [3.13, 4.021, 19.733], [2.844, 2.784, 12.691], [8.443, 0.928, 18.423], [8.47, 6.217, 14.12], [5.703, 9.894, 14.147], [4.709, 9.096, 11.849], [1.808, 5.306, 16.27], [3.938, 7.852, 14.12], [8.188, 8.877, 17.943], [6.288, 6.077, 15.465], [1.194, 10.32, 16.453], [1.894, 1.542, 15.13], [3.059, 7.549, 18.502], [4.999, 0.28, 16.0], [5.153, 8.606, 16.512], [4.495, 1.915, 14.824], [9.597, 7.442, 14.971], [2.99, 2.704, 14.801], [6.905, 1.401, 13.024], [7.924, 9.15, 13.556], [0.286, 6.32, 15.411], [1.257, 6.324, 18.087], [8.185, 0.348, 14.407]]}, "structure_after_r2SCAN": {"cell_angstrom": [10.5, 10.5, 29.0], "elements": "O O O O O Si Si O Si Si Si Si O O O O O O Si O O O Si O Si Si O Si Si O O O O O O Si O O O O Si O O O O Si Si Si O O O Si Si Si O O O O O O O Si O O O Si O O Si Si O O Hf O O O Hf Hf O O O O Hf O O Hf O O Hf O Hf O O O Hf O O O O O Hf Hf O O O O O O O Hf O O O O O O O Hf Hf Hf Hf O O O O O Hf O O Hf Hf O O Hf Hf O O Hf Hf O Hf Hf O O O O O O O Sc O O O Sc O Sc Sc O O V V Sc Sc O O O", "tags": "0001110111010010110000111011001110100011000101001010110000100111100011111221121121211121112222111222211222222112111211222111222222121121121112211111111111111111111111", "positions_angstrom": [[0.65, 7.372, 8.661], [7.923, 1.244, 8.89], [8.606, 9.774, 5.877], [1.937, 4.405, 14.086], [0.718, 9.318, 10.445], [7.593, 7.183, 9.952], [7.054, 9.508, 6.32], [6.404, 8.234, 10.132], [8.079, 2.879, 9.265], [6.573, 5.914, 13.823], [3.577, 5.791, 7.252], [5.795, 9.536, 10.832], [9.646, 9.429, 8.185], [1.666, 3.479, 5.325], [9.03, 7.872, 10.211], [0.365, 2.667, 7.423], [0.234, 3.673, 12.221], [2.355, 5.06, 11.341], [6.63, 6.561, 7.055], [2.725, 1.775, 6.946], [2.504, 6.864, 6.653], [7.392, 6.573, 8.5], [3.421, 7.982, 15.451], [2.787, 0.625, 11.086], [6.337, 4.756, 11.104], [6.426, 0.661, 8.627], [5.432, 0.242, 9.82], [9.816, 2.528, 11.521], [10.016, 9.482, 6.616], [9.395, 3.806, 5.552], [9.454, 3.108, 10.047], [7.443, 5.933, 10.951], [6.974, 10.103, 11.798], [0.58, 0.2, 6.434], [5.102, 1.819, 11.975], [1.262, 1.297, 7.436], [8.175, 3.65, 7.865], [7.003, 2.709, 5.626], [6.856, 3.47, 10.215], [4.894, 5.201, 10.48], [0.353, 3.848, 6.276], [1.536, 0.612, 8.865], [5.041, 6.431, 7.344], [2.707, 9.441, 15.538], [3.737, 4.37, 6.506], [4.834, 8.428, 13.144], [5.783, 1.675, 5.935], [3.136, 2.977, 5.941], [8.468, 2.213, 12.316], [4.432, 2.27, 5.208], [2.67, 6.754, 16.14], [7.929, 3.869, 6.279], [3.385, 4.71, 10.099], [1.323, 0.33, 10.439], [6.676, 9.743, 7.892], [6.801, 7.912, 6.15], [5.627, 1.62, 7.57], [6.175, 0.134, 5.493], [6.1, 7.346, 13.033], [0.434, 5.36, 6.893], [0.163, 8.031, 6.2], [10.274, 8.517, 9.394], [0.256, 1.232, 11.242], [6.188, 4.688, 12.759], [1.03, 8.651, 17.86], [0.928, 6.899, 7.106], [2.892, 5.455, 8.683], [7.207, 5.324, 6.168], [3.64, 1.984, 11.38], [1.749, 4.097, 12.51], [3.448, 3.058, 10.126], [1.288, 0.779, 17.808], [9.792, 2.072, 18.155], [1.041, -0.235, 21.521], [9.786, 7.87, 23.531], [4.721, 6.203, 17.927], [6.351, 7.024, 16.975], [2.789, 1.181, 22.005], [4.17, 0.637, 17.699], [9.658, 8.925, 19.522], [6.29, -0.188, 23.476], [4.684, 3.187, 17.949], [9.787, 6.43, 22.008], [7.577, 8.127, 15.268], [8.067, 3.168, 17.755], [8.018, 4.806, 19.35], [4.537, 7.544, 21.718], [2.889, 8.884, 19.467], [1.071, 10.031, 19.434], [6.405, 3.579, 19.625], [4.538, 9.018, 23.106], [8.049, 5.016, 21.522], [2.788, -0.188, 23.478], [8.035, 7.542, 21.72], [2.805, 2.301, 18.11], [2.76, 0.991, 19.883], [6.419, 0.808, 16.344], [6.284, 7.87, 23.534], [4.538, 2.296, 21.714], [6.289, 5.061, 23.477], [4.538, 3.767, 23.105], [0.95, 4.73, 19.437], [9.593, 8.137, 13.435], [9.791, 5.061, 23.481], [2.788, 5.063, 23.479], [2.789, 7.872, 23.532], [8.049, -0.236, 21.522], [1.04, 5.015, 21.522], [9.79, -0.19, 23.479], [9.748, 7.506, 18.098], [2.793, 3.371, 16.174], [8.038, 2.293, 21.719], [2.748, 6.143, 19.864], [6.38, 6.051, 19.922], [9.735, 0.802, 16.339], [1.037, 7.543, 21.721], [8.088, 6.069, 17.658], [4.434, 10.113, 19.461], [2.786, 6.432, 22.007], [6.286, 6.432, 22.008], [1.038, 9.017, 23.107], [9.853, 8.542, 16.052], [9.731, 3.646, 19.624], [0.894, 3.379, 17.74], [4.543, -0.231, 21.521], [9.79, 2.62, 23.529], [8.039, 9.016, 23.107], [6.286, 2.622, 23.53], [1.041, 2.293, 21.718], [1.04, 3.766, 23.106], [7.698, 9.696, 19.501], [2.79, 2.621, 23.531], [5.915, 8.835, 19.259], [4.708, 4.799, 19.4], [6.287, 1.183, 22.006], [9.753, 6.226, 19.802], [10.088, 1.011, 19.833], [8.041, 3.767, 23.106], [8.127, 10.152, 16.223], [6.191, 0.878, 19.829], [6.404, 2.094, 18.146], [9.79, 1.18, 22.005], [4.539, 5.017, 21.52], [2.765, 3.706, 19.512], [2.724, 2.734, 12.587], [8.086, 0.629, 18.191], [8.175, 6.002, 13.978], [5.441, 9.665, 13.985], [4.515, 8.971, 11.654], [1.487, 5.08, 16.074], [3.63, 7.659, 13.866], [7.846, 8.582, 17.704], [5.947, 5.897, 15.308], [0.872, 10.075, 16.202], [1.592, 1.375, 14.899], [2.727, 7.258, 18.262], [4.675, 0.038, 15.773], [4.795, 8.362, 16.305], [4.201, 1.716, 14.675], [9.293, 7.218, 14.784], [2.726, 2.527, 14.65], [6.846, 1.325, 12.915], [7.653, 8.944, 13.37], [-0.052, 6.073, 15.262], [0.938, 6.043, 17.867], [7.948, 0.141, 14.22]]}, "run_times": ["melt and quench of 2 cells with the learned potential PET-MAD, 64 runs (166 atoms): 2,687 to 6,491 s each on 4 vCPUs (AMD EPYC, Intel Xeon).", "r²SCAN relaxation, 128 runs (166 atoms): 112 to 1,077 s each on 16 vCPUs (AMD EPYC, Intel Xeon).", "HSE06 single point, 4 runs (166 atoms): 555 to 1,062 s each on 16 vCPUs (AMD EPYC, Intel Xeon)."]}